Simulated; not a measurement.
{"formula": "CoRu3", "space_group": "P-6m2", "property": "magnetic moments under pressure", "method": {"name": "r²SCAN, from cells of slightly less and more volume with the shape and atoms relaxed, at 0 K", "program": "dft", "known_error": "In our tests of r²SCAN on three strongly magnetic metals, the net moment's fall with pressure was within 12% of the measured one in two of them, but three times too small in YFe₂, and in 29 crystals whose d ln m/d ln V was 1 or more, another meta-GGA found no magnetic order in half, and typically differed by a factor of two in the rest."}, "notes": ["The remaining notes are on the crystal's structure and ground state.", "r²SCAN puts the magnetic metals Cr, Fe and Co too low in energy beside many of their compounds, so one that has been made can seem unstable, most of all where that element is among its competing phases.", "r²SCAN can give a metal moments that are too large, or that the real one lacks, and can choose the wrong order."], "values": {"log_moment_slope_with_log_volume": 1.76, "hydrostatic_bulk_modulus_GPa": 289}, "structure": {"cell": {"a": 2.677, "c": 8.337}, "sites": [["Co", "1a", 0, 0, 0], ["Ru", "1b", 0, 0, 0.5], ["Ru", "2h", "1/3", "2/3", 0.2462]], "relaxed_in": "r²SCAN", "starting_structure": "an ordered model of a disordered alloy, made by putting other elements into a structure from the Materials Project or the Crystallography Open Database and relaxing it with the learned potential PET-OMat"}, "ground_state": {"method": "r²SCAN", "program": "dft", "energy_above_hull_meV_per_atom": 108, "magnetic_order": "ferromagnetic"}, "notes_on_the_results": {"notes": ["With 2% less and more volume (steps of 0.02 in ln V), and the shape and atoms relaxed, in the same magnetic order, the pressure changes by +6.07 and −5.50 GPa, which is a bulk modulus of 289 GPa. Each 1% of volume changes a by 0.33% and c by 0.34%.", "The integral of the spin density's size, which is 0.60 μB per atom, changes by −3.56% when squeezed and by +3.49% when stretched, so d ln m/d ln V is 1.76. The net moment changes by −0.052 and +0.052 μB per formula unit."]}, "run_times": {"this_property": ["r²SCAN relaxation in a fixed cell, 5 runs (4 atoms, 5,000 k-points, spin-polarised): from 16 s (1 step) to 23 s (3 steps) on 16 vCPUs (AMD EPYC), summing to 95 s."]}}